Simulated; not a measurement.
{"material": "C2/c Pd₅B₂(100) on Cmcm BaPd(010)", "family": "joints between two conductors", "design": {"substrate": "BaPd", "film": "Pd5B2", "fit": 1}, "method": "One abrupt interface between two stoichiometric slabs in vacuum, at 0 K, with the film strained to the substrate. Indices are on the axes of each space group's standard setting. Each crystal was relaxed beforehand in r²SCAN+rVV10 in VASP. The learned potential PET-MAD ranked its faces and endings, and with D3 chose the arrangement, and but for magnetic metals and some other magnets set the film's thinning and inner displacements and each slab's far face, which DFT holds as they are. r²SCAN+rVV10 in our DFT code (PAW, 480 eV, dipole correction) relaxed up to 6 Å on each side of the interface, and the same atoms of each slab alone, for up to three pairs of endings. The values are those of the pair with the highest work of separation less the cost of its two cuts, which is the potential's less what the bare slabs gain in DFT.", "check_against_measurements": {"summary": "The works were compared with published values for 30 pairs. The 6 pairs of solid elements, whose values rest on estimated surface energies, were 0.27 J/m² off (root mean square), but the 24 of a metal on a carbide, nitride or boride, mostly measured as liquid drops and then raised by 28% (the median by which the solid metals' calculated surface energies exceed their liquids' measured surface tensions), were 1.3 J/m² too high on average, and their differences hardly beat predicting none (1.15 against 1.26 J/m²). The work functions of 41 faces, nearly all of elements, were 0.31 eV off, and 0.11 eV too low on average. Works between other compounds, and the distance, are unchecked. About a fifth of the library was added after this comparison: most of its magnets, ordered alloys and semimetals, every crystal of over 24 atoms, and those with Pr, Nd or a noble gas.", "properties": {"work of separation": {"bar": "missed, with an error in a change of 1.18 J/m², against a bar of 0.45 and 1.44 for predicting no change", "least_change_taken_as_resolved": "1.45 J/m²"}, "contact potential": {"bar": "missed, with an error in a change of 0.41 eV, against a bar of 0.30 and 0.82 for predicting no change", "least_change_taken_as_resolved": "0.45 eV"}}}, "warnings": ["Nothing tests how far the two crystals would react in time, or whether this interface could be grown. Other faces, endings or oxygen contents can give very different values."], "caution": "Some of these results are doubtful; see the notes after them.", "substrate": {"formula": "BaPd", "space_group": "Cmcm", "lattice_lengths_A": [4.395, 11.812, 4.611], "face": "(010)", "cells_in_the_ending": 1, "outer_planes_before_relaxing": "Ba, Pd at 0.8 Å, Pd at 2.5 Å", "on_the_relaxed_bare_face": "each element's outermost atom lies at a depth of 0.0 Å for Ba and 1.0 Å for Pd", "bare_work_function_eV": 2.15}, "film": {"formula": "Pd5B2", "space_group": "C2/c", "lattice_lengths_A": [12.818, 4.963, 5.477], "face": "(100)", "cells_in_the_ending": 1, "outer_planes_before_relaxing": "Pd₂, Pd₂B₂ at 1.4 Å, Pd₂ at 2.7 Å", "on_the_relaxed_bare_face": "each element's outermost atom lies at a depth of 0.0 Å for Pd and 1.2 Å for B", "note": "The lattice lengths are the unstrained crystal's, and the bare levels the strained film's.", "bare_work_function_eV": 4.25}, "fit": "6 cells of Pd₅B₂(100) on 8 of BaPd(010), with [010] along [20-1], in 162.1 Å² and 232 atoms; the film is strained by +3.9% and −4.3% in the plane and +0.9% along its normal", "values": {"work_of_separation_J_per_m2": 2.03, "shortest_distance_across_A": 2.67, "contact_potential_eV": 2.1}, "standard_errors": {}, "definitions": {"work_of_separation_J_per_m2": "The energy to part the interface into two relaxed slabs, with the film still strained.", "shortest_distance_across_A": "The shortest distance between an atom of the substrate and one of the film.", "contact_potential_eV": "The film's work function less the substrate's, on the bare faces that join."}, "search": ["the learned potential PET-MAD, with D3's dispersion, relaxed 30 placings of 3 pairs of endings, and has a work of separation of 2.13 J/m² for this one", "BaPd ends, before relaxing and in one cell of its face, in Ba, Pd at 0.8 Å, Pd at 2.5 Å", "Pd₅B₂ ends, before relaxing and in one cell of its face, in Pd₂, Pd₂B₂ at 1.4 Å, Pd₂ at 2.7 Å"], "other_endings": ["in the same DFT with Pd₅B₂ ending in Pd₂, Pd₂B₂ at 1.3 Å, Pd₂ at 2.7 Å, which ranks 0.13 J/m² behind: contact potential +2.31 eV and work of separation 1.86 J/m², with a bare work function of 4.46 eV for Pd₅B₂ and Pd–Ba nearest across (its joined cell's furthest atom, of Pd, moved 1.16 Å)", "in the same DFT with Pd₅B₂ ending in Pd₂B₂, Pd₂ at 1.5 Å, Pd₂ at 2.4 Å, which ranks 0.27 J/m² behind: contact potential +2.68 eV and work of separation 1.75 J/m², with a bare work function of 4.83 eV for Pd₅B₂ and B–Pd nearest across (its joined cell's furthest atom, of B, moved 1.16 Å; less sure, for the start of a reaction or of mixing)"], "bonding": "shortest distance across 2.67 Å (Pd–Pd, the film's atom first); contacts within 1.17 times their covalent radii and 0.7 Å of both atoms' shortest: Pd–Pd 9.3 per nm² at 2.67–2.98 Å, Pd–Ba 24.7 per nm² at 2.86–3.62 Å, B–Ba 4.9 per nm² at 3.20–3.49 Å", "structure": {"cell_A": [[8.789, 4.611, 0.0], [-8.789, 13.833, 0.0], [0.0, 0.0, 35.84]], "symbols": "Ba Pd Pd Ba Ba Pd Pd Ba Ba Pd Pd Ba Ba Pd Pd Ba Ba Pd Pd Ba Ba Pd Pd Ba Ba Pd Pd Ba Ba Pd Pd Ba Ba Pd Pd Ba Ba Pd Pd Ba Ba Pd Pd Ba Ba Pd Pd Ba Ba Pd Pd Ba Ba Pd Pd Ba Ba Pd Pd Ba Ba Pd Pd Ba Pd Pd B B Pd Pd Pd Pd Pd Pd B B Pd Pd Pd Pd B B Pd Pd Pd Pd Pd Pd B B Pd Pd Pd Pd B B Pd Pd Pd Pd Pd Pd B B Pd Pd Pd Pd B B Pd Pd Pd Pd Pd Pd B B Pd Pd Pd Pd B B Pd Pd Pd Pd Pd Pd B B Pd Pd Pd Pd B B Pd Pd Pd Pd Pd Pd B B Pd Pd Pd Pd B B Pd Pd Pd Pd Pd Pd B B Pd Pd Pd Pd B B Pd Pd Pd Pd Pd Pd B B Pd Pd Pd Pd B B Pd Pd Pd Pd Pd Pd B B Pd Pd Pd Pd B B Pd Pd Pd Pd Pd Pd B B Pd Pd Pd Pd B B Pd Pd Pd Pd Pd Pd B B Pd Pd Pd Pd B B Pd Pd Pd Pd Pd Pd B B Pd Pd", "substrate_atoms": 64, "positions_from_the_learned_potential_A": [[-2.2, 10.38, 6.62], [-4.4, 12.69, 7.6], [-4.39, 10.38, 9.1], [-2.2, 12.68, 9.94], [-4.39, 10.37, 12.43], [-2.28, 12.66, 13.31], [-2.11, 10.19, 14.9], [-0.37, 12.8, 15.84], [-2.2, 14.99, 6.62], [4.39, 3.47, 7.6], [-4.39, 14.99, 9.1], [6.59, 3.46, 9.94], [-4.31, 15.0, 12.64], [6.73, 3.82, 13.32], [-1.95, 15.25, 14.61], [0.49, 17.59, 15.6], [2.2, 1.16, 6.62], [-0.0, 3.47, 7.6], [0.0, 1.16, 9.1], [2.19, 3.46, 9.94], [0.06, 1.18, 12.41], [2.21, 3.34, 13.08], [2.49, 1.4, 14.97], [4.84, 3.55, 15.91], [2.2, 5.77, 6.62], [-0.0, 8.08, 7.6], [0.0, 5.77, 9.1], [2.19, 8.07, 9.94], [-0.02, 5.71, 12.61], [2.03, 8.18, 13.01], [1.81, 4.92, 15.17], [2.64, 7.67, 15.95], [2.2, 10.38, 6.62], [-0.0, 12.69, 7.6], [0.0, 10.38, 9.1], [2.19, 12.68, 9.94], [-0.03, 10.36, 12.68], [2.13, 12.71, 13.19], [2.17, 10.57, 14.95], [-4.59, 8.27, 15.67], [-6.59, 10.38, 6.62], [-0.0, 17.3, 7.6], [0.0, 14.99, 9.1], [-6.59, 12.68, 9.94], [0.02, 15.0, 12.44], [-6.44, 12.76, 13.2], [2.08, 15.0, 14.72], [-4.38, 12.15, 15.97], [6.59, 5.77, 6.62], [4.39, 8.08, 7.6], [4.4, 5.77, 9.1], [-2.2, 3.46, 9.94], [4.24, 5.82, 12.65], [-2.12, 3.37, 12.95], [6.22, 6.14, 14.92], [-0.26, 2.97, 15.89], [-2.2, 5.77, 6.62], [-4.4, 8.08, 7.6], [4.4, 10.38, 9.1], [-2.2, 8.07, 9.94], [4.42, 10.28, 12.75], [-2.27, 8.07, 13.12], [5.71, 8.95, 15.25], [-1.24, 6.99, 16.09], [0.17, 2.54, 29.16], [-1.94, 4.45, 29.22], [1.52, 1.42, 27.97], [-1.61, 2.82, 27.95], [0.65, 4.95, 27.88], [7.23, 5.32, 27.96], [-1.9, 4.5, 26.55], [0.12, 2.5, 26.5], [6.43, 6.65, 25.34], [2.76, 1.66, 25.43], [-0.4, 0.95, 25.01], [-0.08, 4.21, 25.06], [-1.85, 4.57, 23.87], [0.21, 2.56, 23.82], [7.22, 5.33, 22.86], [0.77, 5.03, 22.9], [5.78, 8.97, 21.72], [1.0, 3.36, 21.7], [-1.13, 3.24, 21.43], [1.15, 1.29, 21.28], [0.84, 5.06, 20.28], [7.24, 5.36, 20.19], [0.18, 2.67, 18.99], [-1.97, 4.51, 18.56], [2.05, 1.48, 19.04], [6.9, 6.98, 18.79], [0.68, 5.42, 17.68], [7.11, 5.28, 17.49], [-5.69, 11.76, 29.16], [-7.8, 13.67, 29.22], [-4.34, 10.65, 27.97], [-7.47, 12.04, 27.95], [-5.21, 14.17, 27.88], [1.37, 14.54, 27.96], [-7.76, 13.72, 26.55], [-5.74, 11.73, 26.5], [0.57, 15.87, 25.34], [-3.1, 10.89, 25.43], [-6.26, 10.17, 25.01], [-5.94, 13.43, 25.06], [-7.71, 13.79, 23.87], [-5.65, 11.78, 23.82], [1.36, 14.55, 22.86], [-5.09, 14.25, 22.9], [-0.1, 18.15, 21.7], [-4.87, 12.58, 21.72], [-6.99, 12.42, 21.4], [-4.71, 10.54, 21.23], [-5.09, 14.2, 20.2], [1.41, 14.57, 20.15], [-5.59, 11.89, 18.84], [-8.0, 13.68, 18.76], [-3.76, 10.61, 19.08], [1.04, 16.21, 18.78], [-5.62, 14.5, 17.51], [1.51, 14.68, 17.42], [-2.76, 7.15, 29.16], [-4.87, 9.06, 29.22], [-1.41, 6.04, 27.97], [-4.54, 7.43, 27.95], [-2.28, 9.56, 27.88], [4.3, 9.93, 27.96], [-4.83, 9.11, 26.55], [-2.81, 7.11, 26.5], [3.5, 11.26, 25.34], [-0.17, 6.28, 25.43], [-3.33, 5.56, 25.01], [-3.01, 8.82, 25.06], [-4.78, 9.18, 23.87], [-2.72, 7.17, 23.82], [4.29, 9.94, 22.86], [-2.16, 9.64, 22.9], [2.84, 13.55, 21.69], [-1.93, 7.98, 21.7], [-4.06, 7.83, 21.4], [-1.76, 5.96, 21.21], [-2.1, 9.61, 20.23], [4.34, 9.98, 20.13], [-2.65, 7.28, 18.82], [-4.99, 9.06, 18.72], [-0.8, 6.01, 19.17], [4.02, 11.58, 18.76], [-2.4, 9.91, 17.6], [4.39, 10.02, 17.38], [4.56, 4.84, 29.16], [2.46, 6.76, 29.22], [5.92, 3.73, 27.97], [2.78, 5.12, 27.95], [5.04, 7.26, 27.88], [2.84, 3.02, 27.96], [2.49, 6.8, 26.55], [4.51, 4.81, 26.5], [2.04, 4.34, 25.34], [7.16, 3.97, 25.43], [3.99, 3.26, 25.01], [4.32, 6.52, 25.06], [2.55, 6.87, 23.87], [4.6, 4.87, 23.82], [2.83, 3.02, 22.86], [5.16, 7.33, 22.9], [1.39, 6.64, 21.73], [5.44, 5.69, 21.65], [3.33, 5.51, 21.44], [5.55, 3.6, 21.37], [5.26, 7.4, 20.18], [2.85, 3.08, 20.15], [4.7, 4.96, 18.94], [2.62, 6.84, 19.02], [6.66, 3.76, 18.92], [2.59, 4.78, 18.85], [5.24, 7.26, 17.39], [2.39, 3.27, 17.46], [-1.3, 14.07, 29.16], [-3.4, 15.98, 29.22], [0.06, 12.95, 27.97], [-3.07, 14.34, 27.95], [-0.82, 16.48, 27.88], [-3.02, 12.24, 27.96], [-3.37, 16.02, 26.55], [-1.35, 14.03, 26.5], [-3.82, 13.57, 25.34], [1.3, 13.19, 25.43], [-1.87, 12.48, 25.01], [-1.54, 15.74, 25.06], [-3.31, 16.09, 23.87], [-1.26, 14.09, 23.82], [-3.03, 12.24, 22.86], [-0.7, 16.56, 22.9], [-4.52, 15.84, 21.65], [-0.48, 14.86, 21.71], [-2.59, 14.69, 21.33], [-0.3, 12.8, 21.38], [-0.67, 16.52, 20.24], [-2.95, 12.25, 20.01], [-1.01, 14.01, 18.94], [-3.55, 16.11, 18.97], [0.99, 13.02, 18.73], [-3.2, 14.07, 19.05], [-1.0, 16.3, 17.59], [-2.92, 14.43, 16.96], [1.63, 9.45, 29.16], [-0.47, 11.37, 29.22], [2.99, 8.34, 27.97], [-0.14, 9.73, 27.95], [2.11, 11.87, 27.88], [-0.09, 7.63, 27.96], [-0.44, 11.41, 26.55], [1.58, 9.42, 26.5], [-0.89, 8.95, 25.34], [4.23, 8.58, 25.43], [1.06, 7.87, 25.01], [1.39, 11.13, 25.06], [-0.38, 11.48, 23.87], [1.67, 9.48, 23.82], [-0.1, 7.63, 22.86], [2.23, 11.94, 22.9], [-1.58, 11.22, 21.64], [2.48, 10.29, 21.68], [0.38, 10.08, 21.43], [2.62, 8.24, 21.36], [2.29, 11.93, 20.2], [-0.03, 7.74, 19.93], [1.86, 9.41, 18.83], [-0.34, 11.38, 18.99], [3.93, 8.43, 18.71], [-0.42, 9.33, 18.59], [2.13, 11.72, 17.49], [0.15, 9.79, 16.63]], "relaxed_positions_A": [[-2.2, 10.38, 6.62], [-4.4, 12.69, 7.6], [-4.39, 10.38, 9.1], [-2.2, 12.68, 9.94], [-4.37, 10.34, 12.44], [-2.24, 12.65, 13.39], [-2.05, 10.16, 14.97], [-0.3, 12.78, 15.87], [-2.2, 14.99, 6.62], [4.39, 3.47, 7.6], [-4.39, 14.99, 9.1], [6.59, 3.46, 9.94], [-4.34, 14.97, 12.78], [6.73, 3.82, 13.37], [-1.88, 15.31, 14.71], [0.58, 17.68, 15.68], [2.2, 1.16, 6.62], [-0.0, 3.47, 7.6], [0.0, 1.16, 9.1], [2.19, 3.46, 9.94], [0.07, 1.2, 12.51], [2.22, 3.38, 13.01], [2.4, 1.74, 15.15], [4.86, 3.51, 16.06], [2.2, 5.77, 6.62], [-0.0, 8.08, 7.6], [0.0, 5.77, 9.1], [2.19, 8.07, 9.94], [0.02, 5.75, 12.65], [2.18, 8.21, 13.11], [1.8, 4.67, 15.26], [2.53, 7.5, 16.07], [2.2, 10.38, 6.62], [-0.0, 12.69, 7.6], [0.0, 10.38, 9.1], [2.19, 12.68, 9.94], [0.05, 10.33, 12.75], [2.16, 12.62, 13.32], [2.47, 10.44, 15.17], [-4.58, 8.32, 15.76], [-6.59, 10.38, 6.62], [-0.0, 17.3, 7.6], [0.0, 14.99, 9.1], [-6.59, 12.68, 9.94], [0.02, 14.98, 12.46], [-6.46, 12.62, 13.16], [2.05, 14.97, 14.8], [-4.34, 12.09, 16.0], [6.59, 5.77, 6.62], [4.39, 8.08, 7.6], [4.4, 5.77, 9.1], [-2.2, 3.46, 9.94], [4.27, 5.82, 12.67], [-2.13, 3.4, 13.05], [6.18, 6.1, 15.01], [-0.51, 3.12, 16.0], [-2.2, 5.77, 6.62], [-4.4, 8.08, 7.6], [4.4, 10.38, 9.1], [-2.2, 8.07, 9.94], [4.45, 10.35, 12.64], [-2.23, 8.07, 13.19], [5.27, 8.84, 15.18], [-1.34, 6.96, 16.22], [0.15, 2.58, 29.27], [-1.96, 4.49, 29.33], [1.5, 1.47, 28.08], [-1.63, 2.86, 28.05], [0.63, 5.0, 27.99], [7.21, 5.36, 28.07], [-1.92, 4.54, 26.66], [0.1, 2.55, 26.61], [6.41, 6.69, 25.45], [2.74, 1.71, 25.54], [-0.42, 0.99, 25.12], [-0.1, 4.25, 25.17], [-1.87, 4.61, 23.98], [0.19, 2.6, 23.93], [7.2, 5.37, 22.96], [0.75, 5.07, 23.01], [5.75, 8.99, 21.8], [0.98, 3.39, 21.8], [-1.16, 3.25, 21.53], [1.11, 1.32, 21.42], [0.8, 5.08, 20.39], [7.22, 5.35, 20.27], [0.12, 2.68, 19.12], [-2.06, 4.53, 18.81], [2.0, 1.55, 19.08], [6.85, 6.97, 18.87], [0.65, 5.38, 17.79], [7.11, 5.26, 17.58], [-5.71, 11.8, 29.27], [-7.82, 13.72, 29.33], [-4.36, 10.69, 28.08], [-7.49, 12.08, 28.05], [-5.23, 14.22, 27.99], [1.35, 14.59, 28.07], [-7.78, 13.76, 26.66], [-5.76, 11.77, 26.61], [0.55, 15.91, 25.45], [-3.12, 10.93, 25.54], [-6.28, 10.21, 25.12], [-5.96, 13.47, 25.17], [-7.73, 13.83, 23.98], [-5.67, 11.83, 23.93], [1.34, 14.59, 22.96], [-5.11, 14.29, 23.01], [-0.13, 18.17, 21.78], [-4.9, 12.61, 21.85], [-7.01, 12.43, 21.51], [-4.68, 10.6, 21.33], [-5.18, 14.24, 20.34], [1.43, 14.61, 20.24], [-5.55, 11.94, 18.94], [-7.99, 13.7, 18.89], [-3.71, 10.65, 19.17], [1.08, 16.25, 18.84], [-5.57, 14.5, 17.62], [1.56, 14.71, 17.51], [-2.78, 7.19, 29.27], [-4.89, 9.1, 29.33], [-1.43, 6.08, 28.08], [-4.56, 7.47, 28.05], [-2.3, 9.61, 27.99], [4.28, 9.98, 28.07], [-4.85, 9.15, 26.66], [-2.83, 7.16, 26.61], [3.48, 11.3, 25.45], [-0.19, 6.32, 25.54], [-3.35, 5.6, 25.12], [-3.03, 8.86, 25.17], [-4.8, 9.22, 23.98], [-2.74, 7.21, 23.93], [4.27, 9.98, 22.96], [-2.18, 9.68, 23.01], [2.84, 13.61, 21.8], [-1.94, 8.03, 21.79], [-4.07, 7.84, 21.52], [-1.78, 5.99, 21.34], [-2.12, 9.68, 20.35], [4.31, 10.0, 20.23], [-2.72, 7.32, 18.97], [-4.97, 9.11, 18.85], [-0.82, 6.05, 19.26], [3.98, 11.6, 18.81], [-2.34, 9.88, 17.7], [4.31, 9.99, 17.46], [4.54, 4.89, 29.27], [2.44, 6.8, 29.33], [5.9, 3.77, 28.08], [2.76, 5.16, 28.05], [5.02, 7.3, 27.99], [2.82, 3.06, 28.07], [2.47, 6.84, 26.66], [4.49, 4.85, 26.61], [2.02, 4.39, 25.45], [7.14, 4.01, 25.54], [3.97, 3.3, 25.12], [4.3, 6.56, 25.17], [2.52, 6.91, 23.98], [4.58, 4.91, 23.93], [2.81, 3.06, 22.96], [5.14, 7.38, 23.01], [1.36, 6.67, 21.8], [5.42, 5.7, 21.78], [3.31, 5.52, 21.56], [5.55, 3.61, 21.49], [5.2, 7.37, 20.28], [2.82, 3.1, 20.24], [4.69, 4.89, 19.06], [2.61, 6.81, 19.16], [6.63, 3.72, 18.99], [2.59, 4.77, 18.87], [5.21, 7.25, 17.5], [2.3, 3.2, 17.56], [-1.32, 14.11, 29.27], [-3.42, 16.02, 29.33], [0.04, 12.99, 28.08], [-3.1, 14.39, 28.05], [-0.84, 16.52, 27.99], [-3.04, 12.28, 28.07], [-3.39, 16.07, 26.66], [-1.37, 14.07, 26.61], [-3.84, 13.61, 25.45], [1.28, 13.23, 25.54], [-1.89, 12.52, 25.12], [-1.56, 15.78, 25.17], [-3.33, 16.14, 23.98], [-1.28, 14.13, 23.93], [-3.05, 12.29, 22.96], [-0.72, 16.6, 23.01], [-4.54, 15.87, 21.71], [-0.49, 14.9, 21.8], [-2.59, 14.68, 21.53], [-0.31, 12.84, 21.48], [-0.69, 16.51, 20.32], [-2.97, 12.39, 20.0], [-0.97, 13.99, 19.01], [-3.45, 15.96, 19.15], [0.91, 13.08, 18.82], [-3.88, 13.79, 18.71], [-0.94, 16.31, 17.67], [-2.81, 14.4, 17.04], [1.61, 9.5, 29.27], [-0.49, 11.41, 29.33], [2.97, 8.38, 28.08], [-0.17, 9.78, 28.05], [2.09, 11.91, 27.99], [-0.11, 7.67, 28.07], [-0.46, 11.45, 26.66], [1.56, 9.46, 26.61], [-0.91, 9.0, 25.45], [4.21, 8.62, 25.54], [1.04, 7.91, 25.12], [1.37, 11.17, 25.17], [-0.4, 11.52, 23.98], [1.65, 9.52, 23.93], [-0.12, 7.68, 22.96], [2.21, 11.99, 23.01], [-1.57, 11.25, 21.77], [2.49, 10.33, 21.76], [0.39, 10.1, 21.53], [2.62, 8.26, 21.49], [2.27, 11.96, 20.3], [-0.08, 7.78, 20.03], [1.84, 9.41, 18.95], [-0.33, 11.36, 19.1], [3.89, 8.43, 18.81], [-0.38, 9.32, 18.6], [2.12, 11.76, 17.61], [0.2, 9.81, 16.66]], "largest_force_eV_per_A": 0.039}, "notes_on_the_results": {"warnings": ["The joined cell has rearranged, moving an atom of Pd in BaPd by 2.0 Å and an atom of Pd in Pd₅B₂ by 2.3 Å, and another search could end elsewhere.", "The crystals have begun to react or mix, and the values include that. These atoms have lost at least half of their shortest bonds to their own crystal, and are bonded to the other: 1 Pd of Pd₅B₂ (from B to Ba) and 2 Pd of Pd₅B₂ (from B to Pd)."]}, "run_times": ["structure search with the learned potential PET-MAD and D3 (232 atoms): 714 s on 16 vCPUs (AMD EPYC).", "r²SCAN+rVV10 relaxation of a slab in our DFT code, 6 runs (64 to 232 atoms): 248 to 16,914 s each on 16 vCPUs (Intel Xeon).", "r²SCAN+rVV10 single point of a slab in our DFT code, 3 runs (232 atoms): 1,479 to 2,456 s each on 60 vCPUs (Intel Xeon).", "r²SCAN+rVV10 single point of a slab in our DFT code (64 atoms): 356 s on 16 vCPUs (Intel Xeon).", "r²SCAN+rVV10 relaxation of a slab in our DFT code, 3 runs (168 atoms): 311 to 917 s each on 16 vCPUs (Intel Xeon).", "r²SCAN+rVV10 single point of a slab in our DFT code, 3 runs (168 atoms): 303 to 534 s each on 16 vCPUs (Intel Xeon)."]}